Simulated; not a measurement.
{"formula": "PbSeO3", "space_group": "P2_1/m", "property": "band gap", "method": {"name": "HSE06, without phonons or spin–orbit coupling, but for the values that name the coupling", "program": "dft", "known_error": "In our tests on 56 compounds of Tl, Pb or Bi, HSE06 without spin–orbit coupling missed the measured gap by 0.5 eV on average, and was usually too wide."}, "notes": ["The change that spin–orbit coupling makes to the gap is from HSE06 made self-consistent with it.", "In our tests on 16 gaps under 4 eV, HSE06 with the coupling was 0.2 eV narrower than measured on average, and it can be 1 eV narrower in an ionic crystal.", "Coordinates of k are in the reciprocal axes of the conventional cell."], "values": {"band_gap_eV": 4.12, "gap_type": "direct", "valence_top_at": "zone-boundary point k = (0.5, 0, 0)", "conduction_bottom_at": "zone-boundary point k = (0.5, 0, 0)", "least_direct_gap_eV": 4.12, "band_gap_with_spin_orbit_eV": 3.83, "least_direct_gap_with_spin_orbit_eV": 3.83}, "measured": ["Measured: band gap 3.17 eV."], "structure": {"cell": {"a": 4.568, "b": 5.537, "c": 6.593, "beta": 106.62}, "sites": [["Pb", "2e", 0.1304, 0.25, 0.3019], ["Se", "2e", 0.4096, 0.25, 0.8393], ["O", "2e", 0.7917, 0.25, 0.8798], ["O", "4f", 0.2941, 0.0148, 0.6657]], "relaxed_in": "r²SCAN", "starting_structure": "a measured one from the Crystallography Open Database"}, "ground_state": {"method": "r²SCAN", "program": "dft", "energy_above_hull_meV_per_atom": 0, "band_gap_eV": 3.45, "band_gap_with_spin_orbit_eV": 3.15, "magnetic_order": "none"}, "run_times": {"this_property": ["HSE06 single point with band energies (10 atoms, 36 k-points, bands at 3 k-points): 11 s on 16 vCPUs (AMD EPYC).", "HSE06 single point (10 atoms, 24 k-points): 7 s on 16 vCPUs (AMD EPYC).", "HSE06+SOC single point (10 atoms, 24 k-points): 25 s on 16 vCPUs (AMD EPYC).", "Together these used 11 vCPU-minutes."]}}